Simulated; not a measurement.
{"what": "the Ti 2p XPS line, atom by atom", "series": ["the Ti 2p line in this stack, by the atom's bonds and depth, with typical atoms of the commonest and the most unlike bondings", "the Ti 2p line of Ti in each bonding at an interface, from that of the TiN electrode there, by the stack"], "stack": "amorphous ZrO₂ between TiN(001) electrodes with 5.2 more O per nm²", "model": "The clean cell has 298 atoms and an area of 116 Å², with sides of 10.8 and 10.8 Å. It repeats the electrode and the oxide with no vacuum, so it's a shorted capacitor with two interfaces, whose outer planes of metal are 19.7 Å apart. The electrode is 5 atomic planes of rock-salt TiN(001). It has r²SCAN's lattice. The oxide has 6 O atoms beyond its formula for each interface. So thin a glass lies partly in layers along the electrodes. The learned potential PET-MAD melted the oxide and cooled it over 19 ps to its bulk's density, with springs that kept the electrode whole and the layers from mixing. r²SCAN took the lowest of 3 such stacks, tried 28 local disturbances on it (none of the last round lowered it by over 0.06 eV), and relaxed its atoms and period. It is one model, and a real interface has many structures. A barrier comes from a straight line through the oxide's inner potentials, extended towards the metal, though in a glass they can bend. ", "method": "XPS binding energies by ΔSCF in VASP 6.6.1, with plane waves to 420 eV and PAW potentials, in the meta-GGA r²SCAN, the meta-GGA LAK and the GGA PBEsol, each self-consistent. A binding energy is the total energy with one core electron taken from one atom, less the ground state's, with the atoms held. The valence electrons relax about the hole. The hole is spherical and has no spin, and the other core electrons are frozen, so there are no multiplets, spin–orbit splittings, satellites or widths. The structures were relaxed beforehand in our DFT code's r²SCAN. The runs have the one k-point (¼, ¼, 0), 0.2 eV of Gaussian smearing and no spin. The electron goes to the Fermi level, so the cell stays neutral. The hole's periodic images are removed by this study's own model of a Gaussian charge between grounded plates, with the oxide's calculated optical permittivity. The metal's electrons screen the hole, partly on its own atom, whose gain is counted in the bands within about 1 eV of the Fermi level. Holes are made only in the metal and within about 5.5 Å of it, since in so small a cell a further one and its images can pull the oxide's conduction band down to the Fermi level. The PAW files are N, O, Ti_sv and Zr_sv. Where mixing didn't settle, a run went on by direct minimisation, and any error from FEXCP is that first try's.", "known_errors": "Against measurements, this study's HSE06 values (r²SCAN's at metals) were off on average by 0.32 eV (28.4%) in 55 shifts of atoms at interfaces or defects (with the right sign in 50 of the 51 of 0.3 eV or more), 0.33 eV (12.1%) in 16 shifts between layers (with the right sign in 16 of the 16 of 0.3 eV or more) and 0.42 eV (42% of a typical shift of 1 eV) in 38 lines counted from another element's or from a metal's Fermi level. Our marks are 25% with nine right signs in ten for each of the first two groups, and 0.5 eV for the third. By those, the first misses. Without GeO₂'s values, whose miss led us to change Ge's PAW file, the first group was 0.29 eV (26.6%) off, and the first misses. 49 more measured values have no calculated one. A measured peak's assignment to a bonding is itself often inferred, and some were measured on another shell, as Ga's and Ge's 3d. As a test of the frozen core, HSE06's shifts between gas molecules were set against all-electron ΔSCF in PySCF: Ti 2p was, in one shift, 0.29 eV (7%) too large. The oxide's binding energies include this model's interface dipole, and are probably too high: against 18 measurements, such stacks' barriers for electrons in our DFT code's HSE06 were 0.8 eV off on average (25%) with oxidised interfaces and 1.3 eV (42%) with stoichiometric ones, mostly too low. In r²SCAN, in two stacks on Ru, a 4 × 4 mesh of k-points lowered the metal's line by 0.12 to 0.13 eV, which can be most of a metal atom's shift, and six of the oxide's by up to 0.06 eV (6% of a shift of 1 eV). In four stacks, twice the area moved eight of the oxide's lines by −0.07 to +0.12 eV. It raised most those whose hole draws part of an electron into the oxide, as happens where the barrier is low. ", "conventions": "A shift is positive where the binding energy is higher, and counts from a layer's mean line in the clean stack: Ti 2p from that of the electrode. A mean line is that of the layer's regular inner atoms, with their mean initial state and the mean screening of up to three of them. In the oxide they are those 3 to 5.5 Å from the metal, which screens them more than it would a thick film, and so unevenly that this zero is uncertain by a few tenths of an eV. A shift's initial-state part is that of the core's Kohn–Sham level in the ground state, and its final-state part is the rest, which comes from how the hole is screened. Each binding energy is calculated as a difference from the same line in a gas, and put on an absolute scale by the measured Ti 2p₃/₂ at 465.4 eV in TiCl₄ (as given in Kahk, Faraday Discuss., 236, 364, 2022). A shift uses no measured value. Bader charges are our DFT code's, in r²SCAN, without the hole. Atoms keep their numbers in the clean stack. A depth counts from the plane that divides two layers, which an interface's own atoms can lie on either side of.", "mean_lines": [{"line": "Ti 2p", "layer": "electrode", "inner_atoms": 13, "of_which_a_hole_counts_in_the_mean": 1, "shift_eV": "the zero", "Ti 2p₃/₂ binding energy from the Fermi level, eV": {"r²SCAN": 455.08, "LAK": 454.96, "PBEsol": 455.53}, "standard_deviation_of_their_initial_state_shifts_in_PBEsol_eV": 0.03}], "atoms_with_a_hole": [{"atom": "Ti110", "place": "0.4 Å outside the electrode's outer plane at interface 1", "bonds_angstrom": {"O209": 1.882, "O167": 1.897, "N105": 2.165, "N107": 2.22, "N108": 2.229, "N120": 2.259, "N80": 2.584}, "bader_charge": 2.12, "Ti 2p shift, eV": {"r²SCAN": 1.24, "LAK": 1.28, "PBEsol": 1.06}, "parts_of_PBEsol's_shift_eV": {"initial_state": 0.85, "final_state": 0.21}, "Ti 2p₃/₂ binding energy from the Fermi level, eV": {"r²SCAN": 456.32, "LAK": 456.25, "PBEsol": 456.59}}, {"atom": "Ti26", "place": "0.6 Å outside the electrode's outer plane at interface 2", "bonds_angstrom": {"O251": 1.916, "O241": 2.0, "N7": 2.101, "N23": 2.192, "N11": 2.233, "N1": 2.293}, "bader_charge": 2.11, "Ti 2p shift, eV": {"r²SCAN": 1.23, "LAK": 1.28, "PBEsol": 1.07}, "parts_of_PBEsol's_shift_eV": {"initial_state": 1.03, "final_state": 0.04}, "Ti 2p₃/₂ binding energy from the Fermi level, eV": {"r²SCAN": 456.32, "LAK": 456.24, "PBEsol": 456.6}}, {"atom": "Ti19", "place": "in the electrode's outer plane at interface 2", "bonds_angstrom": {"O181": 1.826, "N16": 2.12, "N1": 2.123, "N7": 2.138, "N8": 2.142, "N37": 2.329}, "bader_charge": 2.07, "Ti 2p shift, eV": {"r²SCAN": 1.0, "LAK": 1.04, "PBEsol": 0.85}, "parts_of_PBEsol's_shift_eV": {"initial_state": 0.63, "final_state": 0.22}, "Ti 2p₃/₂ binding energy from the Fermi level, eV": {"r²SCAN": 456.08, "LAK": 456.01, "PBEsol": 456.38}}, {"atom": "Ti76", "place": "4.3 Å into the electrode from the electrode's outer plane at interface 2", "bonds_angstrom": {"N46": 2.072, "N56": 2.115, "N68": 2.116, "N69": 2.121, "N75": 2.124, "N98": 2.156}, "bader_charge": 1.82, "Ti 2p shift, eV": {"r²SCAN": -0.01, "LAK": -0.01, "PBEsol": -0.01}, "parts_of_PBEsol's_shift_eV": {"initial_state": -0.01, "final_state": 0.0}, "Ti 2p₃/₂ binding energy from the Fermi level, eV": {"r²SCAN": 455.08, "LAK": 454.95, "PBEsol": 455.52}}], "agreement_of_the_functionals_on_those_shifts": {"margin": 0.1, "all methods": {"on_each_atom's_sign": {"agree": 3, "disagree": 0, "too_close_to_tell": 1}, "on_each_pair's_order": {"agree": 5, "disagree": 0, "too_close_to_tell": 1}}, "LAK against r²SCAN": {"on_each_atom's_sign": {"agree": 3, "disagree": 0, "too_close_to_tell": 1}, "on_each_pair's_order": {"agree": 5, "disagree": 0, "too_close_to_tell": 1}, "mean_difference": 0.0325, "mean_absolute_difference_as_percent_of_the_mean_size": 3.7, "mean_absolute_difference_in_changes_between_atoms_as_percent_of_their_mean_size": 3.8}, "PBEsol against r²SCAN": {"on_each_atom's_sign": {"agree": 3, "disagree": 0, "too_close_to_tell": 1}, "on_each_pair's_order": {"agree": 5, "disagree": 0, "too_close_to_tell": 1}, "mean_difference": -0.122, "mean_absolute_difference_as_percent_of_the_mean_size": 14.1, "mean_absolute_difference_in_changes_between_atoms_as_percent_of_their_mean_size": 13.8}}, "PBEsol's initial-state shifts of all the Ti atoms, with no hole": [{"layer": "electrode", "bonded_to": "six N", "atoms": 39, "mean_eV": 0.08, "range_eV": [-0.05, 0.21]}, {"layer": "electrode", "bonded_to": "five N and one O", "atoms": 21, "mean_eV": 0.55, "range_eV": [0.24, 0.82]}, {"layer": "electrode", "bonded_to": "five N and two O", "atoms": 4, "mean_eV": 0.85, "range_eV": [0.81, 0.94]}, {"layer": "electrode", "bonded_to": "four N and two O", "atoms": 1, "mean_eV": 1.03}], "median minutes for one hole on 32 CPUs, with each functional starting from the last one's orbitals": {"PBEsol": 13.2, "r²SCAN": 9.4, "LAK": 8.7}, "run_times": ["single points of the ground state in VASP, in PBEsol, then r²SCAN, then LAK (298 atoms): 1,364 s on 32 vCPUs (AMD EPYC).", "single points with a core hole in VASP, in PBEsol, then r²SCAN, then LAK, 4 runs (298 atoms): 1,136 to 2,343 s each on 32 vCPUs (AMD EPYC)."]}